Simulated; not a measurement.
{"formula": "Cu2SiS3", "space_group": "Cc", "property": "Seebeck coefficient against doping and temperature", "of": {"carriers": "holes"}, "method": {"name": "Boltzmann equation at a constant relaxation time, on r²SCAN's bands with spin–orbit coupling", "program": "The DFT code and BoltzTraP2 26.3.1", "known_error": "In our only tests with gaps over 1 eV in r²SCAN, on three oxides and TiCoSb, whose gaps reach 2.2 eV, it fell short of all 14 measured coefficients, typically by a third."}, "notes": ["BoltzTraP2 interpolated the bands from 399 k-points that symmetry leaves distinct, and misses further points near the edges by about 1 meV.", "Each mass is that of one parabolic band with as many holes and the same conductivity or Seebeck coefficient.", "The values without an axis are for grains of all orientations side by side. In so low a symmetry the axes are the conductivity's principal ones, which are found anew at each doping and temperature.", "While one sign of carrier conducts, the coefficient depends on how the relaxation time changes with energy, and not on its length. The second set of values has scattering in proportion to the density of states, which in doped crystals missed measurements by more, nearly always falling short, and sometimes had the wrong sign.", "Doping only moves the Fermi level in the static crystal's bands, which is crude at 10²¹ per cm³. Phonon drag and polarons are left out, and whether the crystal can be so doped or so heated isn't calculated.", "The remaining notes are on the crystal's structure and ground state.", "A crystal with this formula and space group has been made, but this one began from another, predicted structure, and needn't have the same arrangement of atoms.", "r²SCAN puts Cu's and Ag's filled d levels too high, so such a compound's gap is typically 0.6 to 1.1 eV too narrow, and can close."], "caution": "Some of these results are doubtful; see the notes after them.", "structure": {"cell": {"a": 6.308, "b": 11.103, "c": 6.289, "beta": 71.7}, "sites": [["Cu", "4a", -0.0003, 0.0874, -0.0027], ["Cu", "4a", 0, 0.2549, 0.5], ["Si", "4a", 0.0215, 0.4152, 0.9771], ["S", "4a", 0.3716, 0.4158, 0.8803], ["S", "4a", 0.3868, 0.0757, 0.8526], ["S", "4a", 0.3821, 0.2387, 0.3797]], "relaxed_in": "r²SCAN", "starting_structure": "a calculated one from the Open Quantum Materials Database"}, "values": {"net_doping_per_cm3": [1e+18, 1e+19, 1e+20, 1e+21], "seebeck_coefficient_microvolt_per_K": {"300 K": [631, 434, 247, 97], "600 K": [736, 538, 342, 160], "900 K": [787, 589, 392, 201]}, "seebeck_coefficient_with_scattering_by_density_of_states_microvolt_per_K": {"300 K": [509, 315, 149, 40], "600 K": [646, 448, 256, 96], "900 K": [712, 519, 323, 145]}, "seebeck_coefficient_by_axis_microvolt_per_K": {"best conducting": {"300 K": [628, 431, 243, 93], "600 K": [728, 530, 334, 150], "900 K": [776, 578, 380, 188]}, "second": {"300 K": [622, 424, 236, 81], "600 K": [722, 524, 328, 190], "900 K": [816, 618, 420, 225]}, "third": {"300 K": [662, 466, 283, 126], "600 K": [774, 576, 379, 150], "900 K": [783, 585, 388, 202]}}, "conductivity_over_relaxation_time_1e18_per_ohm_m_s": {"300 K": [0.022, 0.22, 2.2, 18], "600 K": [0.017, 0.17, 1.7, 15], "900 K": [0.014, 0.14, 1.4, 12]}, "conductivity_over_relaxation_time_by_axis_1e18_per_ohm_m_s": {"best conducting": {"300 K": [0.041, 0.41, 3.9, 31], "600 K": [0.03, 0.3, 2.9, 25], "900 K": [0.023, 0.23, 2.2, 20]}, "second": {"300 K": [0.017, 0.17, 1.6, 11], "600 K": [0.011, 0.11, 1.1, 10], "900 K": [0.0096, 0.096, 0.96, 9.4]}, "third": {"300 K": [0.0099, 0.099, 0.99, 11], "600 K": [0.01, 0.1, 1.0, 9.1], "900 K": [0.0088, 0.088, 0.86, 7.7]}}, "undoped_seebeck_coefficient_microvolt_per_K": {"900 K": -336}, "undoped_seebeck_coefficient_with_scattering_by_density_of_states_microvolt_per_K": {"900 K": -839}, "undoped_seebeck_coefficient_by_axis_microvolt_per_K": {"best conducting": {"900 K": -316}, "second": {"900 K": -426}, "third": {"900 K": -265}}, "undoped_conductivity_over_relaxation_time_1e18_per_ohm_m_s": {"900 K": 0.00041}, "undoped_conductivity_over_relaxation_time_by_axis_1e18_per_ohm_m_s": {"best conducting": {"900 K": 0.00065}, "second": {"900 K": 0.00033}, "third": {"900 K": 0.00024}}, "undoped_carriers_of_each_sign_per_cm3": {"900 K": 9800000000000000.0}, "fermi_level_below_the_valence_band_top_eV": {"300 K": [-0.11, -0.05, 0.01, 0.11], "600 K": [-0.3, -0.18, -0.06, 0.08], "900 K": [-0.52, -0.34, -0.16, 0.04]}, "conductivity_mass_in_electron_masses": {"300 K": [1.3, 1.3, 1.3, 1.6], "600 K": [1.6, 1.7, 1.7, 1.9], "900 K": [2.1, 2.1, 2.1, 2.3]}, "seebeck_mass_in_electron_masses": {"300 K": [2.9, 2.9, 3.1, 3.5], "600 K": [3.3, 3.3, 3.3, 3.3], "900 K": [3.2, 3.2, 3.2, 3.2]}, "highest_power_factor_over_relaxation_time_1e10_W_per_m_K2_s": {"300 K": 18, "600 K": 37, "900 K": 50}, "doping_at_that_power_factor_per_cm3": {"300 K": 5e+20, "600 K": 9e+20, "900 K": 1e+21}, "seebeck_coefficient_at_that_power_factor_microvolt_per_K": {"300 K": 136, "600 K": 165, "900 K": 201}, "gap_of_these_bands_eV": 1.61}, "ground_state": {"method": "r²SCAN", "program": "dft", "energy_above_hull_meV_per_atom": 6, "magnetic_order": "none"}, "notes_on_the_results": {"notes": ["The bands have a gap of 1.61 eV, against a gap of 1.61 eV without spin–orbit coupling.", "Within 0.3 eV of their top, the valence bands have maxima at Γ (one valley), at the zone-boundary point k = (0, 1, 0) (one valley, in one spin–orbit branch, 0.10 eV lower), at Γ (one valley, 0.13 eV lower), at Γ (one valley, 0.18 eV lower) and further off at other points. Here k is in the reciprocal axes of the conventional cell. Valleys with a barrier of under 15 meV between them count as one. Where the coupling parts the spins, a valley that is named for a point may lie beside it.", "The undoped values hang on the gap, and the coefficient above all on the assumption that electrons and holes have the same relaxation time. At 900 K they hold only for a perfect crystal, since a real one's defects can outnumber so few carriers. At 900 K the coefficient can be tens of μV/K off, since the sums count no state over 18 kT from the Fermi level. At 300 and 600 K the gap is too wide for the sums to give them.", "The highest power factor is sought among the dopings of 10¹⁷ to 10²¹ per cm³ that give the coefficient the carriers' own sign, and leave the Fermi level within 0.5 eV of the gap. At 900 K it is still rising at one of those limits.", "The remaining notes are on the crystal's structure and ground state.", "The crystal's relaxation moved far from the starting structure."]}, "run_times": {"this_property": ["r²SCAN+SOC single point with band energies, 3 runs (12 atoms, 45 k-points): from 39 s (bands at 64 k-points) to 63 s (bands at 247 k-points) on 16 vCPUs, summing to 2.4 min.", "BoltzTraP2, band interpolation and Boltzmann transport (12 atoms, 24 bands, 399 irreducible k-points): 9 s on 4 vCPUs (AMD EPYC).", "BoltzTraP2, band interpolation and search for valleys (12 atoms, 24 bands, 399 irreducible k-points): 4 s on 4 vCPUs (AMD EPYC).", "Together these used 39 vCPU-minutes."]}}